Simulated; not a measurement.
{"material": "amorphous Zn₇₉Al₂₁ oxide", "family": "amorphous oxide semiconductors", "design": {"base": "Zn", "second": "Al", "second_percent": 21, "third": null, "third_percent": 0, "fourth": null, "fourth_percent": 0}, "nominal_atomic_percent": {"Al": 9.98, "O": 52.49, "Zn": 37.53}, "method": "The learned potential PET-MAD-S 1.6 cooled 6 melts of about 100 atoms (starting temperature 2900 to 3500 K) at 63 to 230 K/ps, with its pressure corrected to DFT's, to 45% of their starting temperature, and then to 300 K in a few ps. r²SCAN+rVV10 then relaxed each glass's atoms and volume at 0 K. Springs kept the hot anions from pairing. So fast a quench leaves more disorder than a real glass has, and the composition may really crystallise or unmix. VASP then calculated the cells in r²SCAN+rVV10 at one k-point, without spin. A cell counts as relaxed if no force is over 0.15 eV/Å. A learned potential proposes how the ions follow a strain or a field, and directions in which it slides are pinned. That can leave one cell's modulus a fifth too high. The moduli are Voigt's averages, an upper bound. Neighbours are counted within 1.32 times the cation's usual distance to its three nearest anions, and their means are over the cations. The mean bond length averages each kind of bond's median. The formation energy is from the elements' crystals and molecules, whose runs had their own cutoff and k-meshes, with no correction. The electrons' responses are plain r²SCAN's. ε∞ is from our DFT code, by perturbation theory on a 3×3×3 mesh, with the cells as VASP had relaxed them. The ions' part of κ is VASP's, with Born charges from a finite field at one k-point. The spectrum is VASP's, of independent electrons on a 3×3×3 mesh, with the empty bands raised by HSE06's shift. Tauc's line is fitted where α is 30,000 to 200,000 per cm, and no gap is given where it ends well below the cells' lowest transitions. The index is at 633 nm, from our DFT code's ε∞, with that spectrum's dispersion.", "check_against_measurements": {"summary": "Against measurements on dense films and bulk glasses of oxides and oxynitrides, this method's mean error, and its root-mean-square error in a change, were: density 1% low and 5% (45 cases); Young's modulus 18% low and 21% (29 cases); index 1% high and 3% (34 cases); dielectric constant κ 3% low and 37% (76 cases); Tauc gap 13% low and 23% (31 cases, and 1 with no value). Over amorphous materials of all sorts, they were 1% high and 2% for 50 bond lengths, and 1% high and 13% for 53 coordination numbers. No formation energy or thermal conductivity was compared. Those cases had ε∞ from VASP's finite field at one k-point, so the index and κ with our DFT code's ε∞ haven't been compared with measurements.", "properties": {"density": {"bar": "met", "least_change_taken_as_resolved": "12%"}, "Young's modulus": {"bar": "missed, with an error in a change of 21% (23% among films), against a bar of 11% and 64% for predicting no change", "least_change_taken_as_resolved": "26%"}, "refractive index": {"bar": "missed, with an error in a change of 4.1% among films, against a bar of 3.5% and 19% for predicting no change", "least_change_taken_as_resolved": "7%"}, "dielectric constant κ": {"bar": "missed, with an error in a change of 37% (45% among films), against a bar of 15% and 90% for predicting no change", "least_change_taken_as_resolved": "57%"}, "mean bond length": {"bar": "missed, with an error in a change of 2.7% among films, against a bar of 2% and 22% for predicting no change", "least_change_taken_as_resolved": "4%"}, "mean coordination number": {"bar": "missed, with an error in a change of 13% (15% among films), against a bar of 10% and 69% for predicting no change", "least_change_taken_as_resolved": "17%"}}}, "density_g_per_cm3": {"mean": 4.917, "standard_error": 0.052, "cells": 6}, "youngs_modulus_gpa": {"mean": 97.477, "standard_error": 1.837, "cells": 6}, "refractive_index": {"mean": 1.972, "standard_error": 0.011, "cells": 4}, "static_dielectric_constant": {"mean": 11.101, "standard_error": 0.339, "cells": 4}, "mean_coordination": {"mean": 4.126, "standard_error": 0.032, "cells": 6}, "mean_bond_length_angstrom": {"mean": 1.938, "standard_error": 0.005, "cells": 6}, "formation_energy_ev_per_atom": {"mean": -1.947, "standard_error": 0.005, "cells": 6}, "reuss_lower_bound_on_youngs_modulus_gpa": 90.908, "neighbours": {"Al": {"O": {"number": 4.15, "median_distance_angstrom": 1.771}}, "O": {"Al": {"number": 0.788, "median_distance_angstrom": 1.771}, "Zn": {"number": 2.946, "median_distance_angstrom": 1.983}}, "Zn": {"O": {"number": 4.119, "median_distance_angstrom": 1.983}}}, "notes_on_the_results": {"remarks": ["1 of the 6 melts showed Bragg peaks at first, and ended amorphous only when cooled again, faster.", "HSE06's highest filled and lowest empty levels at Γ, which may be a defect's, lie 2.69, 2.96, 2.78, 2.92 eV apart in the cells. It puts the six levels on each side of the gap 1.29 eV further apart, on average, than r²SCAN does.", "No Tauc gap is given, since the fitted line ends below the cells' lowest transitions.", "The cells' own indices are 2.000, 1.956, 1.980, 1.952, and those cells' mean density is 4.967 g/cm³."]}, "run_times": ["r²SCAN response to a field in our DFT code, 4 runs (99 to 101 atoms): 24 to 29 s each on one H100."]}